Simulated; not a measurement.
{"formula": "RbTaCl6", "space_group": "C2/c", "property": "lattice thermal conductivity", "of": {"temperature_K": 300}, "method": {"name": "the phonons' Boltzmann equation with three-phonon, four-phonon and isotope scattering, and wave-like tunnelling between branches, on forces from r²SCAN+rVV10", "program": "The DFT code, phono3py 4.13 and FourPhonon 1.3, with our own scripts for the force constants", "known_error": "In our test of r²SCAN near 300 K on 7 crystals with such strongly damped phonons, it was typically a factor of 1.4 from the measured value, and mostly too low."}, "notes": ["The crystal is taken as perfectly ordered, and any mixing of its elements on one kind of site, as in a solid solution, would usually lower the conductivity, and greatly if their masses differ widely.", "The conductivity is a mean over directions, for the perfect lattice as it is at 0 K, whether or not that survives to this temperature.", "The force constants were fitted to the forces in 86 randomly displaced supercells, with Born charges found by perturbation theory with r²SCAN.", "The strongest bonds set the cubic forces' share, which says little of a loosely held atom.", "The carriers' medians are weighted by the heat that each mode carries, and that of the free path needn't be the product of the other two. These medians follow whichever modes still carry the heat, so more scattering can raise them.", "Branches are counted from the lowest at each wavevector.", "The phonons' mesh has 450 wavevectors, and a listed mode's share of the heat is that of all its equivalent wavevectors together. The modes nearest Γ also stand for the longer waves that the mesh misses, so their shares, and those of the lowest frequencies, depend on the mesh. The four-phonon rates are sampled at random, so the lifetime and share of a mode that is scattered mostly that way can be far off.", "Tunnelling between branches is in the conductivity, and is left out of the shares of the heat and of the medians.", "An element's sites are numbered in the order in which the structure lists them.", "Wavevectors q are in the reciprocal axes of the conventional cell.", "The values leave out spin–orbit coupling.", "The remaining notes are on the crystal's structure and ground state.", "The gap of a halide in r²SCAN+rVV10 is typically 25 to 35% too narrow, by our tests."], "caution": "Some of these results are doubtful; see the notes after them.", "structure": {"cell": {"a": 11.859, "b": 6.144, "c": 11.963, "beta": 101.55}, "sites": [["Rb", "4e", 0, 0.0983, 0.25], ["Ta", "4c", 0.25, 0.25, 0], ["Cl", "8f", 0.0782, 0.4004, 0.8945], ["Cl", "8f", 0.147, 0.0618, 0.5351], ["Cl", "8f", 0.214, 0.413, 0.1678]], "relaxed_in": "r²SCAN+rVV10", "starting_structure": "a calculated one from the Materials Project"}, "values": {"conductivity_W_per_m_K": 0.45, "conductivity_by_axis_W_per_m_K": {"a": 0.48, "b": 0.42, "c": 0.44}, "isotopically_pure_conductivity_W_per_m_K": 0.45, "conductivity_in_100_nm_grains_W_per_m_K": 0.42, "conductivity_by_axis_within_one_100_nm_grain_W_per_m_K": {"a": 0.45, "b": 0.39, "c": 0.41}, "frequency_below_which_heat_is_carried_in_100_nm_grains_cm-1": {"50%": 32, "90%": 163}, "percent_of_heat_by_the_lowest_three_branches_in_100_nm_grains": 60, "lattice_thermal_diffusivity_mm2_per_s": 0.31, "isochoric_heat_capacity_MJ_per_m3_K": 1.45, "heat_carriers": {"median_free_path_nm": 5.5, "median_speed_km_per_s": 1.4, "median_lifetime_ps": 3.7, "percent_of_heat_capacity_that_carries_half_the_heat": 1.2}, "frequency_below_which_heat_is_carried_cm-1": {"50%": 30, "90%": 157}, "percent_of_heat_by_frequency_cm-1": {"0 to 50": 81, "50 to 100": 7, "100 to 150": 1, "150 to 200": 3, "200 to 250": 0, "250 to 300": 0, "300 to 350": 7}, "percent_of_heat_by_branch": {"1": 17, "2": 21, "3": 25, "4": 7, "5": 8, "6": 3, "7 to 48": 19}, "modes_that_carry_the_most_heat": [{"branch": 3, "at": "q = (0, 0, 1/5)", "equivalent_wavevectors": 2, "frequency_cm-1": 17, "speed_km_per_s": 2.9, "lifetime_ps": 18, "percent_of_heat": 3.6}, {"branch": 3, "at": "q = (1/5, 0, 0)", "equivalent_wavevectors": 2, "frequency_cm-1": 17, "speed_km_per_s": 2.9, "lifetime_ps": 16, "percent_of_heat": 3.1}, {"branch": 3, "at": "q = (0, 1/9, 0)", "equivalent_wavevectors": 2, "frequency_cm-1": 16, "speed_km_per_s": 2.6, "lifetime_ps": 13, "percent_of_heat": 2.3}, {"branch": 3, "at": "q = (0, 1/9, 1/5)", "equivalent_wavevectors": 4, "frequency_cm-1": 22, "speed_km_per_s": 2.5, "lifetime_ps": 7.1, "percent_of_heat": 2.0}, {"branch": 3, "at": "q = (1/5, 1/9, 0)", "equivalent_wavevectors": 4, "frequency_cm-1": 22, "speed_km_per_s": 2.5, "lifetime_ps": 7.0, "percent_of_heat": 1.9}, {"branch": 3, "at": "q = (1/5, 1/9, −1/5)", "equivalent_wavevectors": 4, "frequency_cm-1": 25, "speed_km_per_s": 2.5, "lifetime_ps": 5.9, "percent_of_heat": 1.5}, {"branch": 2, "at": "q = (1/5, 0, −1/5)", "equivalent_wavevectors": 2, "frequency_cm-1": 13, "speed_km_per_s": 1.8, "lifetime_ps": 17, "percent_of_heat": 1.3}, {"branch": 2, "at": "q = (0, 1/9, 1/5)", "equivalent_wavevectors": 4, "frequency_cm-1": 14, "speed_km_per_s": 1.6, "lifetime_ps": 12, "percent_of_heat": 1.3}], "heat_capacity_weighted_anharmonic_linewidth_percent_of_frequency": 5.8, "that_linewidth_without_four_phonon_scattering_percent": 3.8, "cubic_forces_at_classical_thermal_displacements_percent_of_harmonic": 19, "four_phonon_percent_of_heat_carrying_phonons_scattering": 19, "tunnelling_percent_of_conductivity": 30}, "ground_state": {"method": "r²SCAN+rVV10", "program": "dft", "energy_above_hull_meV_per_atom": 0, "magnetic_order": "none"}, "notes_on_the_results": {"notes": ["The conductivity would be 20% higher without four-phonon scattering, and 1% higher in the relaxation-time approximation.", "Our own correction for the longest sound waves, which phono3py's mesh samples poorly, gives 9% of the conductivity.", "The grains' walls are taken to scatter every phonon. The conductivity in grains includes 0.14 W/(m K) of tunnelling, which was calculated again with the walls' scattering added to the modes' widths. The values by axis within one grain include tunnelling.", "Tunnelling isn't calculated again for the mean values without four-phonon scattering and with one isotope of each element, but is held at 0.14 W/(m K).", "By the fitted force constants, the lowest optical mode at Γ is 32 cm⁻¹, moving the atoms mostly along a, with 50% of its kinetic energy on Cl (18% on Cl2 and 17% on Cl1) and 44% on Ta; and the lowest mode of the waves that double the cell, at q = (0, 0, 1/2), is 20 cm⁻¹, moving the atoms mostly along a, with 44% of its kinetic energy on Cl (15% on Cl2 and 15% on Cl1), 37% on Ta and 18% on Rb. Under 40 cm⁻¹ the fit can be off by tens of cm⁻¹, and can hide a weak instability. A mode can be low because its atoms are heavy, so these shares needn't show which atom is held most loosely.", "At 300 K its phonons are strongly damped. Heat then also shifts their frequencies, which is left out, and can change the value by a third or more.", "A separate calculation of its harmonic spectrum, by frozen waves, found no imaginary mode at its own wavevectors."]}, "run_times": {"this_property": ["Drawing of randomly displaced supercells: 1 s on 4 vCPUs (AMD EPYC).", "r²SCAN+rVV10 single point, 82 runs: from 5 s (48 atoms, 4 k-points) to 27 s (80 atoms, 6 k-points) on 16 vCPUs, summing to 17 min.", "r²SCAN+rVV10 single point, 8 runs: from 33 s (48 atoms, 2 k-points) to 42 s (64 atoms, 1 k-point) on 4 vCPUs (Intel Xeon), summing to 4.8 min.", "r²SCAN DFPT permittivity and Born charges with their ground state (16 atoms, 24 k-points, further k-points of its own for the field's response): 21 s on 16 vCPUs (Intel Xeon).", "phono3py and FourPhonon, phonon Boltzmann transport with three-phonon scattering and randomly sampled four-phonon processes, after a fit of force constants to given forces (16 atoms, 450 three-phonon q-points): 5.0 min on 16 vCPUs (AMD EPYC).", "Together these used 6.3 vCPU-hours."]}}